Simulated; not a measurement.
{"formula": "Ag2ZrTeO6", "space_group": "R-3", "property": "orbital make-up of the electronic states", "method": {"name": "r²SCAN, with Löwdin's projections of the states", "program": "our DFT code", "known_error": "In our tests on 61 crystals, our DFT code and VASP agreed within 0.05 eV on a centre and 1 point on a share nine times in ten, but another choice of orbitals often changes a share by 10 to 60% of itself, and typically moves a centre by 0.1 eV, or by 0.3 for an early metal's d and 0.7 for a metal's p."}, "notes": ["Our DFT code projects the states on free atoms' orbitals, made orthogonal by Löwdin's method, and our own script averages over energy, so counts and shares are approximate.", "A shell's centre is the mean energy of the middle 80% of its filled states, over all its element's atoms, and its marks are the means around their 10% and 90% points. Its count includes its share of the bonds, so a formally empty shell has one too.", "What a shell has below the lowest energy that is counted, as in the 2s bands of N, O and F, is left out, so its count can be short.", "Energies are from the valence-band top, and states are counted down to −12 eV, or −17 for Te 5s. A shell may have gaps between its marks, so its centre is a mean and needn't be a level. Weight in a distant band can pull a mark far out, and the centre too.", "The shares of the highest filled and the lowest empty state are means over any states that are degenerate with them. Those within 0.3 eV can differ, since a flatter band nearby can outweigh that state.", "The rest of the states lies in shells that aren't named, such as most elements' outer s, or in no orbital, as between the atoms. At the lowest empty state it is so large that the named shells are a poor description. Most metals' empty p shells aren't projected on, so their neighbours' counts and shares take in part of that weight.", "These states are calculated without spin–orbit coupling, which would split Te 5p.", "The remaining notes are on the crystal's structure and ground state.", "r²SCAN puts Cu's and Ag's filled d levels too high, so such a compound's gap is typically 0.8 to 1.5 eV too narrow, and can close."], "structure": {"cell": {"a": 5.553, "c": 13.817}, "sites": [["Ag", "6c", 0, 0, 0.2497], ["Zr", "3a", 0, 0, 0], ["Te", "3b", 0, 0, 0.5], ["O", "18f", 0.0159, 0.438, 0.2467]], "relaxed_in": "r²SCAN", "starting_structure": "a calculated one, made by putting other elements into a structure from the Materials Project or the Crystallography Open Database and relaxing it with the learned potential PET-OMat"}, "values": {"filled_shells": {"Ag 4d": {"electrons_per_atom": 9.9, "centre_eV": -1.21, "lower_mark_eV": -3.1, "upper_mark_eV": -0.3}, "Zr 4d": {"electrons_per_atom": 1.8, "centre_eV": -4.29, "lower_mark_eV": -7.1, "upper_mark_eV": -1.7}, "Te 5s": {"electrons_per_atom": 0.6, "centre_eV": -10.22, "lower_mark_eV": -10.4, "upper_mark_eV": -9.5}, "Te 5p": {"electrons_per_atom": 1.2, "centre_eV": -6.37, "lower_mark_eV": -6.8, "upper_mark_eV": -4.7}, "O 2p": {"electrons_per_atom": 5.0, "centre_eV": -3.22, "lower_mark_eV": -6.3, "upper_mark_eV": -0.5}}, "shares_within_0.3_eV_of_the_valence_band_top_percent": {"Ag 4d": 56, "O 2p": 42, "Zr 4d": 1, "the rest": 1}, "shares_within_0.3_eV_of_the_conduction_band_bottom_percent": {"O 2p": 22, "Te 5s": 22, "Zr 4d": 21, "Ag 4d": 1, "the rest": 33}, "shares_of_the_highest_filled_state_percent": {"Ag 4d": 54, "O 2p": 45, "the rest": 1}, "shares_of_the_lowest_empty_state_percent": {"O 2p": 12, "Te 5s": 10, "the rest": 78}}, "ground_state": {"method": "r²SCAN", "program": "our DFT code", "energy_above_hull_meV_per_atom": 2, "magnetic_order": "none"}, "run_times": {"this_property": ["Our DFT code, r²SCAN single point with density of states (10 atoms, 6×6×6 k-mesh, 12×12×12 k-mesh for the density of states): 30 s on 16 vCPUs (Intel Xeon)."]}}